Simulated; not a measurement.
{"formula": "La2IrCuGe4", "space_group": "Amm2", "property": "plasma frequency and Fermi velocity", "method": {"name": "r²SCAN", "program": "The DFT code and BoltzTraP2 26.3.1", "known_error": "In our tests on 28 metals, its plasma frequencies missed the measured ones by 13% in the median and were mostly too high, most of all in the magnets Fe and FeSn, at 1.7 and 2.6 times the measured."}, "notes": ["BoltzTraP2 interpolated the bands from 216 irreducible k-points. The sums over the Fermi surface are at 300 K, without spin–orbit coupling. The plasma frequency is Drude's, unscreened. All electrons are taken to have one mean free path λ, which isn't calculated. Correlations that make electrons heavier are left out."], "values": {"plasma_frequency_eV": 3.44, "rms_fermi_velocity_1e5_m_per_s": 5.27, "resistivity_times_mean_free_path_1e-16_ohm_m2": 23.5, "lowest_plasma_frequency_eV": 2.03, "highest_plasma_frequency_eV": 3.99, "resistivity_times_mean_free_path_along_best_axis_1e-16_ohm_m2": 18.1, "resistivity_times_mean_free_path_along_worst_axis_1e-16_ohm_m2": 56.1}, "structure": {"cell": {"a": 4.355, "b": 4.397, "c": 17.156}, "sites": [["La", "2a", 0, 0, 0], ["La", "2b", 0.5, 0, 0.219], ["Ir", "2a", 0, 0, 0.7946], ["Cu", "2b", 0.5, 0, 0.4369], ["Ge", "2a", 0, 0, 0.3637], ["Ge", "2a", 0, 0, 0.6534], ["Ge", "2b", 0.5, 0, 0.5752], ["Ge", "2b", 0.5, 0, 0.8639]], "relaxed_in": "r²SCAN", "starting_structure": "a calculated one from the Open Quantum Materials Database"}, "ground_state": {"method": "r²SCAN", "program": "dft", "energy_above_hull_meV_per_atom": 1, "magnetic_order": "none"}, "notes_on_the_results": {"notes": ["The plasma frequency is 3.99 eV along b, 3.93 along a and 2.03 along c, with a root mean square of 3.44. On their own k-mesh, these sums have 0.34 states per eV and atom at the Fermi level.", "The resistivity times λ is 18.1 × 10⁻¹⁶ Ω m² along a, 18.3 along b and 56.1 along c, with a harmonic mean of 23.5."]}, "run_times": {"this_property": ["r²SCAN single point with band energies (8 atoms, 270 k-points, bands at 88 k-points): 32 s on 4 vCPUs (AMD EPYC).", "r²SCAN single point with band energies, 2 runs (8 atoms, 270 k-points): 17 s (bands at 216 k-points) and 20 s (bands at 320 k-points) on 16 vCPUs (AMD EPYC).", "BoltzTraP2, band interpolation and Boltzmann transport, 2 runs (8 atoms, 6 bands): 3 s (88 irreducible k-points) and 3 s (216 irreducible k-points) on 4 vCPUs (Intel Xeon).", "Together these used 12 vCPU-minutes."]}}